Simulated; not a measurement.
{"material": "amorphous Y₀.₆Si₀.₄O₁.₂₄N₀.₃₁ on 4H-SiC", "family": "amorphous insulators on GaN and silicon carbide", "design": {"channel": "4H-SiC", "host": "Y", "guest": "Si", "share": 0.4, "nitrogen": 0.2}, "what": "one periodic stack of amorphous Y₀.₆Si₀.₄O₁.₂₄N₀.₃₁ and 4H-SiC(0001), with two interfaces", "formula": "Y24C120H24N14O59Si136", "method": "Quenched from the melt with the learned potential PET-MAD, and partly relaxed in r²SCAN with the channel's inner planes held. The barriers use this stack's line-up, HSE06 edges for the channel, and dielectric-dependent PBE0 edges for the vibrating glass. The channel is two mirrored halves, whose backs are capped with hydrogen and face each other across a gap.", "check_against_measurements": {"summary": "Barriers for holes were compared with 18 photoemission values from three groups, mostly of simple oxides on GaN. A change of insulator within one group's values was 0.63 eV off, against 1.03 eV for predicting no change, but among the metal oxides alone it was hardly better than predicting no change. Barriers for electrons failed the same check (1.6 eV off, no better than no change), and oxynitrides, the interface's own dipole and the other properties are unchecked.", "properties": {"barrier for holes": {"bar": "missed, with an error in a change of 0.63 eV, where 0.5 was allowed and predicting no change gives 1.03", "least_change_taken_as_resolved": "0.65 eV"}}, "failed": {"barrier for electrons": "an error in a change of 1.63 eV, against a bar of 0.50 and 1.60 for predicting no change"}}, "known_limit": "Against 12 measured cases on GaN and SiC, ten of this method's conduction edges were within about 0.8 eV, as often high as low. MgO's was about 3 eV too low, and that of an oxide of Al and Ti 1.5 eV too high. So a change in the barrier for electrons between insulators was no better than predicting none.", "caveats": ["By our own rule, a cell is partly crystallised if its cations' strongest Bragg peak is over half a perfect crystal's. Glassy ones have 0.15 to 0.4 of it, and some lie between.", "The hybrid's gaps of these glasses can miss those of real films by about 2 eV either way. Silica's is 9.9 eV against a measured 8.9 (Afanas'ev and Stesmans, 2000), and MgO's barriers on GaN are 2.3 eV for holes and 0.1 for electrons, against a measured 1.2 and 2.8 (Supardan and colleagues, 2019)."], "quench_ps": 13.8, "partly_crystallised": false, "strongest_bragg_peak_of_the_cations": 0.193, "barriers_ev": {"electrons": 0.755, "holes": 1.601}, "r2scan_gap_at_one_k_point_ev": 2.944, "largest_force_left_ev_angstrom": 0.055, "structure_from_learned_potential": {"lattice_angstrom": [[9.228, 5.328, 0.0], [-9.228, 5.328, 0.0], [0.0, 0.0, 45.154]], "sites_fractional": [["Si", 0.9985, 0.4993, 0.6075], ["Si", 0.1632, 0.8325, 0.6063], ["Si", 0.001, 0.0027, 0.6073], ["Si", 0.1617, 0.3363, 0.6073], ["Si", 0.3375, 0.6672, 0.6057], ["Si", 0.3384, 0.1658, 0.6083], ["Si", 0.4934, 0.4947, 0.6067], ["Si", 0.669, 0.8336, 0.608], ["Si", 0.4994, 0.996, 0.605], ["Si", 0.6649, 0.3336, 0.609], ["Si", 0.8326, 0.6674, 0.606], ["Si", 0.8299, 0.1611, 0.6086], ["C", 0.1657, 0.6663, 0.5937], ["C", 0.3312, 0.9961, 0.5932], ["C", 0.1688, 0.1694, 0.5943], ["C", 0.3297, 0.4981, 0.5924], ["C", 0.5035, 0.8331, 0.5916], ["C", 0.5011, 0.3322, 0.5929], ["C", 0.665, 0.6648, 0.5938], ["C", 0.8342, 0.9996, 0.5933], ["C", 0.6659, 0.167, 0.5942], ["C", 0.832, 0.4998, 0.5942], ["C", 0.999, 0.8342, 0.5927], ["C", 0.9938, 0.3312, 0.5934], ["Si", 0.1664, 0.6667, 0.5513], ["Si", 0.3326, 0.9991, 0.5511], ["Si", 0.1672, 0.1676, 0.5519], ["Si", 0.3325, 0.4992, 0.551], ["Si", 0.5011, 0.8333, 0.5506], ["Si", 0.5003, 0.333, 0.5514], ["Si", 0.6663, 0.6665, 0.5514], ["Si", 0.8334, 0.0002, 0.5515], ["Si", 0.6669, 0.1672, 0.5516], ["Si", 0.8326, 0.4995, 0.5515], ["Si", 0.9998, 0.8336, 0.5508], ["Si", 0.9986, 0.3326, 0.5515], ["C", 0.1667, 0.5, 0.5373], ["C", 0.3333, 0.8333, 0.5373], ["C", 0.1667, 1.0, 0.5373], ["C", 0.3333, 0.3333, 0.5373], ["C", 0.5, 0.6667, 0.5373], ["C", 0.5, 0.1667, 0.5373], ["C", 0.6667, 0.5, 0.5373], ["C", 0.8333, 0.8333, 0.5373], ["C", 0.6667, 1.0, 0.5373], ["C", 0.8333, 0.3333, 0.5373], ["C", 0.0, 0.6667, 0.5373], ["C", 0.0, 0.1667, 0.5373], ["Si", 0.1667, 0.5, 0.4954], ["Si", 0.3333, 0.8333, 0.4954], ["Si", 0.1667, 1.0, 0.4954], ["Si", 0.3333, 0.3333, 0.4954], ["Si", 0.5, 0.6667, 0.4954], ["Si", 0.5, 0.1667, 0.4954], ["Si", 0.6667, 0.5, 0.4954], ["Si", 0.8333, 0.8333, 0.4954], ["Si", 0.6667, 1.0, 0.4954], ["Si", 0.8333, 0.3333, 0.4954], ["Si", 0.0, 0.6667, 0.4954], ["Si", 0.0, 0.1667, 0.4954], ["C", 0.1667, 0.6667, 0.4814], ["C", 0.3333, 0.0, 0.4814], ["C", 0.1667, 0.1667, 0.4814], ["C", 0.3333, 0.5, 0.4814], ["C", 0.5, 0.8333, 0.4814], ["C", 0.5, 0.3333, 0.4814], ["C", 0.6667, 0.6667, 0.4814], ["C", 0.8333, 0.0, 0.4814], ["C", 0.6667, 0.1667, 0.4814], ["C", 0.8333, 0.5, 0.4814], ["C", 0.0, 0.8333, 0.4814], ["C", 0.0, 0.3333, 0.4814], ["Si", 0.1667, 0.6667, 0.4396], ["Si", 0.3333, 0.0, 0.4396], ["Si", 0.1667, 0.1667, 0.4396], ["Si", 0.3333, 0.5, 0.4396], ["Si", 0.5, 0.8333, 0.4396], ["Si", 0.5, 0.3333, 0.4396], ["Si", 0.6667, 0.6667, 0.4396], ["Si", 0.8333, 0.0, 0.4396], ["Si", 0.6667, 0.1667, 0.4396], ["Si", 0.8333, 0.5, 0.4396], ["Si", 0.0, 0.8333, 0.4396], ["Si", 0.0, 0.3333, 0.4396], ["C", 1.0, 0.5, 0.4258], ["C", 0.1667, 0.8333, 0.4258], ["C", 0.0, 0.0, 0.4258], ["C", 0.1667, 0.3333, 0.4258], ["C", 0.3333, 0.6667, 0.4258], ["C", 0.3333, 0.1667, 0.4258], ["C", 0.5, 0.5, 0.4258], ["C", 0.6667, 0.8333, 0.4258], ["C", 0.5, 1.0, 0.4258], ["C", 0.6667, 0.3333, 0.4258], ["C", 0.8333, 0.6667, 0.4258], ["C", 0.8333, 0.1667, 0.4258], ["Si", 1.0, 0.5, 0.3839], ["Si", 0.1667, 0.8333, 0.3839], ["Si", 0.0, 0.0, 0.3839], ["Si", 0.1667, 0.3333, 0.3839], ["Si", 0.3333, 0.6667, 0.3839], ["Si", 0.3333, 0.1667, 0.3839], ["Si", 0.5, 0.5, 0.3839], ["Si", 0.6667, 0.8333, 0.3839], ["Si", 0.5, 1.0, 0.3839], ["Si", 0.6667, 0.3333, 0.3839], ["Si", 0.8333, 0.6667, 0.3839], ["Si", 0.8333, 0.1667, 0.3839], ["C", 0.1667, 0.6667, 0.3699], ["C", 0.3333, 0.0, 0.3699], ["C", 0.1667, 0.1667, 0.3699], ["C", 0.3333, 0.5, 0.3699], ["C", 0.5, 0.8333, 0.3699], ["C", 0.5, 0.3333, 0.3699], ["C", 0.6667, 0.6667, 0.3699], ["C", 0.8333, 0.0, 0.3699], ["C", 0.6667, 0.1667, 0.3699], ["C", 0.8333, 0.5, 0.3699], ["C", 0.0, 0.8333, 0.3699], ["C", 0.0, 0.3333, 0.3699], ["H", 0.1667, 0.6667, 0.3462], ["H", 0.3333, 0.0, 0.3462], ["H", 0.1667, 0.1667, 0.3462], ["H", 0.3333, 0.5, 0.3462], ["H", 0.5, 0.8333, 0.3462], ["H", 0.5, 0.3333, 0.3462], ["H", 0.6667, 0.6667, 0.3462], ["H", 0.8333, 0.0, 0.3462], ["H", 0.6667, 0.1667, 0.3462], ["H", 0.8333, 0.5, 0.3462], ["H", 0.0, 0.8333, 0.3462], ["H", 0.0, 0.3333, 0.3462], ["Si", 0.0106, 0.5046, 0.9992], ["Si", 0.1701, 0.8377, 0.001], ["Si", 0.0064, 0.004, 0.0013], ["Si", 0.1615, 0.3289, 0.9999], ["Si", 0.3402, 0.6729, 0.9997], ["Si", 0.339, 0.1712, 0.9994], ["Si", 0.497, 0.5027, 0.9981], ["Si", 0.6728, 0.8456, 0.9988], ["Si", 0.4987, 0.0042, 0.0001], ["Si", 0.6743, 0.3445, 0.001], ["Si", 0.8399, 0.6709, 0.0], ["Si", 0.833, 0.1718, 0.0012], ["C", 0.1725, 0.672, 0.0135], ["C", 0.334, 0.0037, 0.0143], ["C", 0.1715, 0.1688, 0.0141], ["C", 0.3323, 0.5009, 0.0133], ["C", 0.5057, 0.8401, 0.0139], ["C", 0.5031, 0.3404, 0.0133], ["C", 0.6686, 0.6713, 0.0108], ["C", 0.839, 0.006, 0.0138], ["C", 0.6661, 0.1713, 0.0143], ["C", 0.8438, 0.5078, 0.0138], ["C", 0.0026, 0.8361, 0.015], ["C", 0.9999, 0.3365, 0.0145], ["Si", 0.1675, 0.6673, 0.0556], ["Si", 0.3333, 0.0007, 0.0559], ["Si", 0.1678, 0.1671, 0.0558], ["Si", 0.3333, 0.4999, 0.0553], ["Si", 0.5012, 0.8345, 0.0557], ["Si", 0.4999, 0.3347, 0.0554], ["Si", 0.6665, 0.6673, 0.0548], ["Si", 0.8341, 0.0009, 0.0559], ["Si", 0.6662, 0.1673, 0.0559], ["Si", 0.8358, 0.5015, 0.0557], ["Si", 0.0005, 0.8336, 0.0563], ["Si", 0.9998, 0.3342, 0.056], ["C", 0.1667, 0.5, 0.0696], ["C", 0.3333, 0.8333, 0.0696], ["C", 0.1667, 1.0, 0.0696], ["C", 0.3333, 0.3333, 0.0696], ["C", 0.5, 0.6667, 0.0696], ["C", 0.5, 0.1667, 0.0696], ["C", 0.6667, 0.5, 0.0696], ["C", 0.8333, 0.8333, 0.0696], ["C", 0.6667, 1.0, 0.0696], ["C", 0.8333, 0.3333, 0.0696], ["C", 0.0, 0.6667, 0.0696], ["C", 0.0, 0.1667, 0.0696], ["Si", 0.1667, 0.5, 0.1115], ["Si", 0.3333, 0.8333, 0.1115], ["Si", 0.1667, 1.0, 0.1115], ["Si", 0.3333, 0.3333, 0.1115], ["Si", 0.5, 0.6667, 0.1115], ["Si", 0.5, 0.1667, 0.1115], ["Si", 0.6667, 0.5, 0.1115], ["Si", 0.8333, 0.8333, 0.1115], ["Si", 0.6667, 1.0, 0.1115], ["Si", 0.8333, 0.3333, 0.1115], ["Si", 0.0, 0.6667, 0.1115], ["Si", 0.0, 0.1667, 0.1115], ["C", 0.1667, 0.6667, 0.1255], ["C", 0.3333, 0.0, 0.1255], ["C", 0.1667, 0.1667, 0.1255], ["C", 0.3333, 0.5, 0.1255], ["C", 0.5, 0.8333, 0.1255], ["C", 0.5, 0.3333, 0.1255], ["C", 0.6667, 0.6667, 0.1255], ["C", 0.8333, 0.0, 0.1255], ["C", 0.6667, 0.1667, 0.1255], ["C", 0.8333, 0.5, 0.1255], ["C", 0.0, 0.8333, 0.1255], ["C", 0.0, 0.3333, 0.1255], ["Si", 0.1667, 0.6667, 0.1673], ["Si", 0.3333, 0.0, 0.1673], ["Si", 0.1667, 0.1667, 0.1673], ["Si", 0.3333, 0.5, 0.1673], ["Si", 0.5, 0.8333, 0.1673], ["Si", 0.5, 0.3333, 0.1673], ["Si", 0.6667, 0.6667, 0.1673], ["Si", 0.8333, 0.0, 0.1673], ["Si", 0.6667, 0.1667, 0.1673], ["Si", 0.8333, 0.5, 0.1673], ["Si", 0.0, 0.8333, 0.1673], ["Si", 0.0, 0.3333, 0.1673], ["C", 1.0, 0.5, 0.1811], ["C", 0.1667, 0.8333, 0.1811], ["C", 0.0, 0.0, 0.1811], ["C", 0.1667, 0.3333, 0.1811], ["C", 0.3333, 0.6667, 0.1811], ["C", 0.3333, 0.1667, 0.1811], ["C", 0.5, 0.5, 0.1811], ["C", 0.6667, 0.8333, 0.1811], ["C", 0.5, 1.0, 0.1811], ["C", 0.6667, 0.3333, 0.1811], ["C", 0.8333, 0.6667, 0.1811], ["C", 0.8333, 0.1667, 0.1811], ["Si", 1.0, 0.5, 0.223], ["Si", 0.1667, 0.8333, 0.223], ["Si", 0.0, 0.0, 0.223], ["Si", 0.1667, 0.3333, 0.223], ["Si", 0.3333, 0.6667, 0.223], ["Si", 0.3333, 0.1667, 0.223], ["Si", 0.5, 0.5, 0.223], ["Si", 0.6667, 0.8333, 0.223], ["Si", 0.5, 1.0, 0.223], ["Si", 0.6667, 0.3333, 0.223], ["Si", 0.8333, 0.6667, 0.223], ["Si", 0.8333, 0.1667, 0.223], ["C", 0.1667, 0.6667, 0.237], ["C", 0.3333, 0.0, 0.237], ["C", 0.1667, 0.1667, 0.237], ["C", 0.3333, 0.5, 0.237], ["C", 0.5, 0.8333, 0.237], ["C", 0.5, 0.3333, 0.237], ["C", 0.6667, 0.6667, 0.237], ["C", 0.8333, 0.0, 0.237], ["C", 0.6667, 0.1667, 0.237], ["C", 0.8333, 0.5, 0.237], ["C", 0.0, 0.8333, 0.237], ["C", 0.0, 0.3333, 0.237], ["H", 0.1667, 0.6667, 0.2607], ["H", 0.3333, 0.0, 0.2607], ["H", 0.1667, 0.1667, 0.2607], ["H", 0.3333, 0.5, 0.2607], ["H", 0.5, 0.8333, 0.2607], ["H", 0.5, 0.3333, 0.2607], ["H", 0.6667, 0.6667, 0.2607], ["H", 0.8333, 0.0, 0.2607], ["H", 0.6667, 0.1667, 0.2607], ["H", 0.8333, 0.5, 0.2607], ["H", 0.0, 0.8333, 0.2607], ["H", 0.0, 0.3333, 0.2607], ["O", 0.5096, 0.7076, 0.9144], ["O", 0.2338, 0.2463, 0.8218], ["O", 0.8252, 0.1485, 0.6451], ["Y", 0.5913, 0.3558, 0.8684], ["O", 0.8273, 0.0612, 0.8036], ["O", 0.6847, 0.7748, 0.8247], ["O", 0.3515, 0.1766, 0.9632], ["Y", 0.5057, 0.147, 0.6735], ["N", 0.87, 0.5338, 0.7248], ["O", 0.4504, 0.2694, 0.9051], ["O", 0.8833, 0.06, 0.9188], ["O", 0.3253, 0.0018, 0.7749], ["Y", 0.7834, 0.0977, 0.7561], ["O", 0.6434, 0.5388, 0.7696], ["O", 0.1554, 0.8388, 0.9637], ["O", 0.763, 0.2349, 0.7136], ["O", 0.0043, 0.5057, 0.6441], ["N", 0.3573, 0.6842, 0.6428], ["O", 0.8479, 0.6838, 0.6442], ["Y", 0.9665, 0.3595, 0.8082], ["O", 0.0131, 0.9844, 0.9645], ["Y", 0.9583, 0.5704, 0.9104], ["Si", 0.1976, 0.3117, 0.8524], ["O", 0.5026, 0.9792, 0.642], ["N", 0.9661, 0.93, 0.8373], ["Y", 0.4163, 0.434, 0.7939], ["Si", 0.6973, 0.4375, 0.7868], ["O", 0.6794, 0.5909, 0.8702], ["O", 0.3162, 0.1229, 0.7076], ["Si", 0.4428, 0.9527, 0.7831], ["Si", 0.7301, 0.3592, 0.7278], ["O", 0.3455, 0.2848, 0.7555], ["Y", 0.2037, 0.7168, 0.8525], ["O", 0.4802, 0.5062, 0.9603], ["Si", 0.9913, 0.8356, 0.658], ["O", 0.8705, 0.6908, 0.9633], ["Y", 0.9428, 0.3239, 0.6763], ["O", 0.5452, 0.045, 0.8106], ["Si", 0.7551, 0.0264, 0.942], ["O", 0.3596, 0.7899, 0.7971], ["O", 0.1515, 0.7571, 0.7124], ["Y", 0.172, 0.3662, 0.7341], ["Y", 0.8047, 0.7115, 0.7375], ["O", 0.4838, 0.0054, 0.9643], ["Y", 0.1806, 0.9379, 0.7362], ["O", 0.6414, 0.0431, 0.9194], ["Y", 0.2058, 0.2086, 0.6682], ["O", 0.5377, 0.954, 0.7552], ["O", 0.4828, 0.4832, 0.6422], ["Y", 0.5139, 0.7532, 0.7297], ["O", 0.5829, 0.3773, 0.8149], ["O", 0.8142, 0.1626, 0.965], ["O", 0.3451, 0.3758, 0.7029], ["Si", 0.0528, 0.5922, 0.7278], ["O", 0.6916, 0.31, 0.7641], ["O", 0.0027, 0.8334, 0.9155], ["O", 0.0374, 0.5036, 0.9622], ["Y", 0.6389, 0.5251, 0.6733], ["Si", 0.8153, 0.9465, 0.829], ["Si", 0.0157, 0.688, 0.785], ["O", 0.4757, 0.8494, 0.6904], ["O", 0.6103, 0.1508, 0.8621], ["Si", 0.4173, 0.5967, 0.9412], ["N", 0.8689, 0.5322, 0.7995], ["O", 0.0145, 0.1819, 0.6997], ["O", 0.201, 0.715, 0.9013], ["O", 0.0968, 0.7684, 0.8161], ["Y", 0.2723, 0.2624, 0.9286], ["N", 0.1332, 0.3034, 0.9634], ["Y", 0.8508, 0.681, 0.8367], ["O", 0.6693, 0.3389, 0.6461], ["Si", 0.4089, 0.2901, 0.722], ["N", 0.3499, 0.5686, 0.7635], ["O", 0.9584, 0.8401, 0.6935], ["N", 0.6625, 0.8383, 0.6462], ["O", 0.7844, 0.9911, 0.8626], ["Y", 0.8308, 0.9689, 0.6816], ["Si", 0.1044, 0.4144, 0.9421], ["Y", 0.1896, 0.6693, 0.6707], ["O", 0.0379, 0.3034, 0.85], ["O", 0.3229, 0.9858, 0.8458], ["Si", 0.4878, 0.0081, 0.8453], ["O", 0.1718, 0.2039, 0.8815], ["Si", 0.5061, 0.8294, 0.6555], ["O", 0.6905, 0.3706, 0.9659], ["Y", 0.9769, 0.986, 0.8852], ["O", 0.3486, 0.472, 0.8543], ["N", 0.001, 0.9892, 0.6458], ["Y", 0.5726, 0.2132, 0.9354], ["Y", 0.5427, 0.6897, 0.8656], ["O", 0.6882, 0.8782, 0.9622], ["O", 0.1325, 0.8222, 0.645], ["N", 0.5797, 0.3433, 0.7109], ["Y", 0.8231, 0.2006, 0.8859], ["O", 0.269, 0.4754, 0.923], ["N", 0.9988, 0.8225, 0.768], ["Y", 0.1748, 0.008, 0.8131], ["O", 0.967, 0.5996, 0.864], ["O", 0.144, 0.3395, 0.6433], ["Si", 0.0107, 0.8411, 0.9509], ["O", 0.6285, 0.6643, 0.7062], ["O", 0.1824, 0.5422, 0.8144], ["Si", 0.256, 0.6279, 0.7831], ["O", 0.7616, 0.9141, 0.7324], ["N", 0.3563, 0.6825, 0.9625], ["O", 0.0008, 0.3773, 0.9135], ["N", 0.353, 0.1558, 0.6451], ["O", 0.9951, 0.2908, 0.7664], ["N", 0.1142, 0.6291, 0.7644], ["Y", 0.3955, 0.8416, 0.9264], ["O", 0.7475, 0.3585, 0.9009], ["O", 0.4586, 0.8529, 0.8596], ["N", 0.1095, 0.498, 0.707]]}, "structure_after_r2scan": {"lattice_angstrom": [[9.228, 5.328, 0.0], [-9.228, 5.328, 0.0], [0.0, 0.0, 45.154]], "sites_fractional": [["Si", 0.9962, 0.4955, 0.6073], ["Si", 0.1604, 0.8292, 0.6062], ["Si", 0.9985, 0.9988, 0.6072], ["Si", 0.1608, 0.3334, 0.6074], ["Si", 0.3353, 0.6646, 0.6056], ["Si", 0.337, 0.1641, 0.6085], ["Si", 0.4932, 0.4939, 0.6066], ["Si", 0.6664, 0.831, 0.6078], ["Si", 0.4974, 0.9932, 0.605], ["Si", 0.6634, 0.3303, 0.6089], ["Si", 0.8299, 0.6634, 0.6053], ["Si", 0.8287, 0.1588, 0.6083], ["C", 0.1636, 0.6637, 0.5937], ["C", 0.3294, 0.9938, 0.5934], ["C", 0.167, 0.1664, 0.5944], ["C", 0.3287, 0.4958, 0.5924], ["C", 0.5013, 0.8311, 0.5914], ["C", 0.4999, 0.3306, 0.593], ["C", 0.6636, 0.6632, 0.5934], ["C", 0.8324, 0.9971, 0.5932], ["C", 0.6641, 0.1641, 0.5941], ["C", 0.8304, 0.4966, 0.5939], ["C", 0.997, 0.831, 0.5924], ["C", 0.9933, 0.3288, 0.5933], ["Si", 0.1661, 0.6662, 0.5513], ["Si", 0.3323, 0.9987, 0.5512], ["Si", 0.167, 0.1671, 0.552], ["Si", 0.3323, 0.4988, 0.5511], ["Si", 0.5008, 0.833, 0.5506], ["Si", 0.5001, 0.3327, 0.5515], ["Si", 0.6659, 0.6662, 0.5513], ["Si", 0.8332, 0.9997, 0.5514], ["Si", 0.6665, 0.1667, 0.5516], ["Si", 0.8322, 0.4987, 0.5514], ["Si", 0.9995, 0.8332, 0.5508], ["Si", 0.9985, 0.3322, 0.5515], ["C", 0.1667, 0.5, 0.5373], ["C", 0.3333, 0.8333, 0.5373], ["C", 0.1667, 1.0, 0.5373], ["C", 0.3333, 0.3333, 0.5373], ["C", 0.5, 0.6667, 0.5373], ["C", 0.5, 0.1667, 0.5373], ["C", 0.6667, 0.5, 0.5373], ["C", 0.8333, 0.8333, 0.5373], ["C", 0.6667, 1.0, 0.5373], ["C", 0.8333, 0.3333, 0.5373], ["C", 0.0, 0.6667, 0.5373], ["C", 0.0, 0.1667, 0.5373], ["Si", 0.1667, 0.5, 0.4954], ["Si", 0.3333, 0.8333, 0.4954], ["Si", 0.1667, 1.0, 0.4954], ["Si", 0.3333, 0.3333, 0.4954], ["Si", 0.5, 0.6667, 0.4954], ["Si", 0.5, 0.1667, 0.4954], ["Si", 0.6667, 0.5, 0.4954], ["Si", 0.8333, 0.8333, 0.4954], ["Si", 0.6667, 1.0, 0.4954], ["Si", 0.8333, 0.3333, 0.4954], ["Si", 0.0, 0.6667, 0.4954], ["Si", 0.0, 0.1667, 0.4954], ["C", 0.1667, 0.6667, 0.4814], ["C", 0.3333, 0.0, 0.4814], ["C", 0.1667, 0.1667, 0.4814], ["C", 0.3333, 0.5, 0.4814], ["C", 0.5, 0.8333, 0.4814], ["C", 0.5, 0.3333, 0.4814], ["C", 0.6667, 0.6667, 0.4814], ["C", 0.8333, 0.0, 0.4814], ["C", 0.6667, 0.1667, 0.4814], ["C", 0.8333, 0.5, 0.4814], ["C", 0.0, 0.8333, 0.4814], ["C", 0.0, 0.3333, 0.4814], ["Si", 0.1667, 0.6667, 0.4396], ["Si", 0.3333, 0.0, 0.4396], ["Si", 0.1667, 0.1667, 0.4396], ["Si", 0.3333, 0.5, 0.4396], ["Si", 0.5, 0.8333, 0.4396], ["Si", 0.5, 0.3333, 0.4396], ["Si", 0.6667, 0.6667, 0.4396], ["Si", 0.8333, 0.0, 0.4396], ["Si", 0.6667, 0.1667, 0.4396], ["Si", 0.8333, 0.5, 0.4396], ["Si", 0.0, 0.8333, 0.4396], ["Si", 0.0, 0.3333, 0.4396], ["C", 1.0, 0.5, 0.4258], ["C", 0.1667, 0.8333, 0.4258], ["C", 0.0, 0.0, 0.4258], ["C", 0.1667, 0.3333, 0.4258], ["C", 0.3333, 0.6667, 0.4258], ["C", 0.3333, 0.1667, 0.4258], ["C", 0.5, 0.5, 0.4258], ["C", 0.6667, 0.8333, 0.4258], ["C", 0.5, 1.0, 0.4258], ["C", 0.6667, 0.3333, 0.4258], ["C", 0.8333, 0.6667, 0.4258], ["C", 0.8333, 0.1667, 0.4258], ["Si", 1.0, 0.5, 0.3839], ["Si", 0.1667, 0.8333, 0.3839], ["Si", 0.0, 0.0, 0.3839], ["Si", 0.1667, 0.3333, 0.3839], ["Si", 0.3333, 0.6667, 0.3839], ["Si", 0.3333, 0.1667, 0.3839], ["Si", 0.5, 0.5, 0.3839], ["Si", 0.6667, 0.8333, 0.3839], ["Si", 0.5, 1.0, 0.3839], ["Si", 0.6667, 0.3333, 0.3839], ["Si", 0.8333, 0.6667, 0.3839], ["Si", 0.8333, 0.1667, 0.3839], ["C", 0.1667, 0.6667, 0.3699], ["C", 0.3333, 0.0, 0.3699], ["C", 0.1667, 0.1667, 0.3699], ["C", 0.3333, 0.5, 0.3699], ["C", 0.5, 0.8333, 0.3699], ["C", 0.5, 0.3333, 0.3699], ["C", 0.6667, 0.6667, 0.3699], ["C", 0.8333, 0.0, 0.3699], ["C", 0.6667, 0.1667, 0.3699], ["C", 0.8333, 0.5, 0.3699], ["C", 0.0, 0.8333, 0.3699], ["C", 0.0, 0.3333, 0.3699], ["H", 0.1667, 0.6667, 0.3462], ["H", 0.3333, 0.0, 0.3462], ["H", 0.1667, 0.1667, 0.3462], ["H", 0.3333, 0.5, 0.3462], ["H", 0.5, 0.8333, 0.3462], ["H", 0.5, 0.3333, 0.3462], ["H", 0.6667, 0.6667, 0.3462], ["H", 0.8333, 0.0, 0.3462], ["H", 0.6667, 0.1667, 0.3462], ["H", 0.8333, 0.5, 0.3462], ["H", 0.0, 0.8333, 0.3462], ["H", 0.0, 0.3333, 0.3462], ["Si", 0.0085, 0.5023, 0.9992], ["Si", 0.1688, 0.8357, 0.001], ["Si", 0.0055, 0.0027, 0.0012], ["Si", 0.1604, 0.3277, 1.0], ["Si", 0.3385, 0.6698, 0.9992], ["Si", 0.3378, 0.1693, 0.9996], ["Si", 0.4961, 0.5004, 0.9983], ["Si", 0.6716, 0.8429, 0.9989], ["Si", 0.4964, 0.0007, 0.9998], ["Si", 0.673, 0.3421, 0.0007], ["Si", 0.838, 0.6687, 0.0001], ["Si", 0.8316, 0.1694, 0.0012], ["C", 0.1713, 0.67, 0.0133], ["C", 0.3329, 0.0015, 0.0143], ["C", 0.1705, 0.1675, 0.0141], ["C", 0.3316, 0.4991, 0.0134], ["C", 0.504, 0.8373, 0.0136], ["C", 0.5027, 0.3386, 0.0133], ["C", 0.6676, 0.6695, 0.0109], ["C", 0.8381, 0.0041, 0.0138], ["C", 0.6646, 0.1689, 0.014], ["C", 0.8419, 0.5057, 0.0136], ["C", 0.0012, 0.8345, 0.0149], ["C", 0.9984, 0.3346, 0.0145], ["Si", 0.1674, 0.667, 0.0555], ["Si", 0.3331, 0.0002, 0.0559], ["Si", 0.1676, 0.1668, 0.0558], ["Si", 0.333, 0.4995, 0.0552], ["Si", 0.5008, 0.8341, 0.0554], ["Si", 0.4998, 0.3343, 0.0554], ["Si", 0.6662, 0.6669, 0.0548], ["Si", 0.8341, 0.0006, 0.0558], ["Si", 0.6658, 0.1668, 0.0557], ["Si", 0.8356, 0.5011, 0.0556], ["Si", 0.0003, 0.8333, 0.0562], ["Si", 0.9995, 0.3338, 0.0559], ["C", 0.1667, 0.5, 0.0696], ["C", 0.3333, 0.8333, 0.0696], ["C", 0.1667, 1.0, 0.0696], ["C", 0.3333, 0.3333, 0.0696], ["C", 0.5, 0.6667, 0.0696], ["C", 0.5, 0.1667, 0.0696], ["C", 0.6667, 0.5, 0.0696], ["C", 0.8333, 0.8333, 0.0696], ["C", 0.6667, 1.0, 0.0696], ["C", 0.8333, 0.3333, 0.0696], ["C", 0.0, 0.6667, 0.0696], ["C", 0.0, 0.1667, 0.0696], ["Si", 0.1667, 0.5, 0.1115], ["Si", 0.3333, 0.8333, 0.1115], ["Si", 0.1667, 1.0, 0.1115], ["Si", 0.3333, 0.3333, 0.1115], ["Si", 0.5, 0.6667, 0.1115], ["Si", 0.5, 0.1667, 0.1115], ["Si", 0.6667, 0.5, 0.1115], ["Si", 0.8333, 0.8333, 0.1115], ["Si", 0.6667, 1.0, 0.1115], ["Si", 0.8333, 0.3333, 0.1115], ["Si", 0.0, 0.6667, 0.1115], ["Si", 0.0, 0.1667, 0.1115], ["C", 0.1667, 0.6667, 0.1255], ["C", 0.3333, 0.0, 0.1255], ["C", 0.1667, 0.1667, 0.1255], ["C", 0.3333, 0.5, 0.1255], ["C", 0.5, 0.8333, 0.1255], ["C", 0.5, 0.3333, 0.1255], ["C", 0.6667, 0.6667, 0.1255], ["C", 0.8333, 0.0, 0.1255], ["C", 0.6667, 0.1667, 0.1255], ["C", 0.8333, 0.5, 0.1255], ["C", 0.0, 0.8333, 0.1255], ["C", 0.0, 0.3333, 0.1255], ["Si", 0.1667, 0.6667, 0.1673], ["Si", 0.3333, 0.0, 0.1673], ["Si", 0.1667, 0.1667, 0.1673], ["Si", 0.3333, 0.5, 0.1673], ["Si", 0.5, 0.8333, 0.1673], ["Si", 0.5, 0.3333, 0.1673], ["Si", 0.6667, 0.6667, 0.1673], ["Si", 0.8333, 0.0, 0.1673], ["Si", 0.6667, 0.1667, 0.1673], ["Si", 0.8333, 0.5, 0.1673], ["Si", 0.0, 0.8333, 0.1673], ["Si", 0.0, 0.3333, 0.1673], ["C", 1.0, 0.5, 0.1811], ["C", 0.1667, 0.8333, 0.1811], ["C", 0.0, 0.0, 0.1811], ["C", 0.1667, 0.3333, 0.1811], ["C", 0.3333, 0.6667, 0.1811], ["C", 0.3333, 0.1667, 0.1811], ["C", 0.5, 0.5, 0.1811], ["C", 0.6667, 0.8333, 0.1811], ["C", 0.5, 1.0, 0.1811], ["C", 0.6667, 0.3333, 0.1811], ["C", 0.8333, 0.6667, 0.1811], ["C", 0.8333, 0.1667, 0.1811], ["Si", 1.0, 0.5, 0.223], ["Si", 0.1667, 0.8333, 0.223], ["Si", 0.0, 0.0, 0.223], ["Si", 0.1667, 0.3333, 0.223], ["Si", 0.3333, 0.6667, 0.223], ["Si", 0.3333, 0.1667, 0.223], ["Si", 0.5, 0.5, 0.223], ["Si", 0.6667, 0.8333, 0.223], ["Si", 0.5, 1.0, 0.223], ["Si", 0.6667, 0.3333, 0.223], ["Si", 0.8333, 0.6667, 0.223], ["Si", 0.8333, 0.1667, 0.223], ["C", 0.1667, 0.6667, 0.237], ["C", 0.3333, 0.0, 0.237], ["C", 0.1667, 0.1667, 0.237], ["C", 0.3333, 0.5, 0.237], ["C", 0.5, 0.8333, 0.237], ["C", 0.5, 0.3333, 0.237], ["C", 0.6667, 0.6667, 0.237], ["C", 0.8333, 0.0, 0.237], ["C", 0.6667, 0.1667, 0.237], ["C", 0.8333, 0.5, 0.237], ["C", 0.0, 0.8333, 0.237], ["C", 0.0, 0.3333, 0.237], ["H", 0.1667, 0.6667, 0.2607], ["H", 0.3333, 0.0, 0.2607], ["H", 0.1667, 0.1667, 0.2607], ["H", 0.3333, 0.5, 0.2607], ["H", 0.5, 0.8333, 0.2607], ["H", 0.5, 0.3333, 0.2607], ["H", 0.6667, 0.6667, 0.2607], ["H", 0.8333, 0.0, 0.2607], ["H", 0.6667, 0.1667, 0.2607], ["H", 0.8333, 0.5, 0.2607], ["H", 0.0, 0.8333, 0.2607], ["H", 0.0, 0.3333, 0.2607], ["O", 0.5068, 0.6971, 0.9144], ["O", 0.2227, 0.2339, 0.8216], ["O", 0.824, 0.1456, 0.6447], ["Y", 0.5825, 0.3466, 0.8695], ["O", 0.8224, 0.056, 0.8039], ["O", 0.6724, 0.768, 0.8245], ["O", 0.3493, 0.1726, 0.9635], ["Y", 0.4995, 0.1394, 0.6735], ["N", 0.862, 0.5175, 0.7243], ["O", 0.4412, 0.2612, 0.9059], ["O", 0.8822, 0.0563, 0.9188], ["O", 0.3245, 0.9831, 0.7781], ["Y", 0.772, 0.0805, 0.7554], ["O", 0.6365, 0.5261, 0.7695], ["O", 0.1526, 0.8355, 0.9637], ["O", 0.7507, 0.2189, 0.7137], ["O", 0.9985, 0.4975, 0.6439], ["N", 0.3538, 0.6819, 0.6426], ["O", 0.842, 0.6758, 0.6432], ["Y", 0.9449, 0.3286, 0.8085], ["O", 0.0139, 0.9836, 0.9643], ["Y", 0.9497, 0.563, 0.912], ["Si", 0.1881, 0.2997, 0.8523], ["O", 0.4997, 0.9753, 0.6422], ["N", 0.9545, 0.9172, 0.8369], ["Y", 0.4077, 0.4176, 0.7939], ["Si", 0.6917, 0.4266, 0.7868], ["O", 0.668, 0.581, 0.8697], ["O", 0.308, 0.1042, 0.7082], ["Si", 0.4365, 0.9278, 0.7868], ["Si", 0.7205, 0.3447, 0.7282], ["O", 0.3364, 0.2629, 0.7564], ["Y", 0.1888, 0.6973, 0.8531], ["O", 0.4783, 0.5006, 0.9606], ["Si", 0.9828, 0.826, 0.6575], ["O", 0.8677, 0.6886, 0.9633], ["Y", 0.9324, 0.3157, 0.6766], ["O", 0.5392, 0.0199, 0.8141], ["Si", 0.7538, 0.0218, 0.9422], ["O", 0.3483, 0.7646, 0.8007], ["O", 0.1333, 0.7448, 0.7102], ["Y", 0.1596, 0.3504, 0.7344], ["Y", 0.8005, 0.7031, 0.737], ["O", 0.4785, 0.9967, 0.9639], ["Y", 0.1881, 0.9206, 0.7388], ["O", 0.6393, 0.0367, 0.9197], ["Y", 0.1959, 0.197, 0.6685], ["O", 0.5282, 0.9275, 0.7583], ["O", 0.4863, 0.4867, 0.6422], ["Y", 0.5018, 0.7325, 0.7296], ["O", 0.5805, 0.368, 0.8154], ["O", 0.812, 0.1583, 0.9649], ["O", 0.332, 0.3565, 0.7039], ["Si", 0.0458, 0.5823, 0.7271], ["O", 0.6823, 0.2962, 0.7643], ["O", 0.0007, 0.8301, 0.9157], ["O", 0.0336, 0.5005, 0.9621], ["Y", 0.6368, 0.5144, 0.6732], ["Si", 0.8055, 0.9372, 0.8292], ["Si", 0.01, 0.6783, 0.785], ["O", 0.4745, 0.843, 0.6909], ["O", 0.5983, 0.1398, 0.8643], ["Si", 0.4136, 0.587, 0.941], ["N", 0.864, 0.5208, 0.7987], ["O", 0.0043, 0.1726, 0.6996], ["O", 0.1904, 0.7005, 0.9021], ["O", 0.0874, 0.7555, 0.8166], ["Y", 0.2575, 0.2458, 0.9293], ["N", 0.1309, 0.3019, 0.9635], ["Y", 0.8393, 0.6679, 0.8363], ["O", 0.6669, 0.3321, 0.646], ["Si", 0.3984, 0.2717, 0.7226], ["N", 0.3356, 0.5486, 0.7641], ["O", 0.9382, 0.8221, 0.6923], ["N", 0.6583, 0.8346, 0.646], ["O", 0.7766, 0.9843, 0.8626], ["Y", 0.8242, 0.9602, 0.6814], ["Si", 0.1041, 0.4136, 0.942], ["Y", 0.1824, 0.6585, 0.6701], ["O", 0.0274, 0.2892, 0.8506], ["O", 0.3119, 0.9718, 0.847], ["Si", 0.4761, 0.9941, 0.8484], ["O", 0.1652, 0.1921, 0.881], ["Si", 0.5021, 0.8248, 0.6557], ["O", 0.6888, 0.3656, 0.9655], ["Y", 0.968, 0.9753, 0.8849], ["O", 0.3371, 0.4618, 0.8534], ["N", 0.9962, 0.9816, 0.6456], ["Y", 0.5655, 0.2057, 0.936], ["Y", 0.532, 0.6782, 0.8656], ["O", 0.6878, 0.8735, 0.9621], ["O", 0.1261, 0.8146, 0.6448], ["N", 0.5704, 0.3294, 0.7113], ["Y", 0.8172, 0.1938, 0.8868], ["O", 0.2668, 0.4654, 0.9224], ["N", 0.9943, 0.8138, 0.7678], ["Y", 0.1666, 0.9952, 0.8139], ["O", 0.9557, 0.5942, 0.8651], ["O", 0.1436, 0.334, 0.6435], ["Si", 0.0087, 0.8383, 0.9511], ["O", 0.6152, 0.6428, 0.7072], ["O", 0.1556, 0.5175, 0.8133], ["Si", 0.2421, 0.609, 0.7836], ["O", 0.7518, 0.8984, 0.7316], ["N", 0.35, 0.6724, 0.9617], ["O", 0.9981, 0.3738, 0.9137], ["N", 0.3504, 0.1545, 0.6455], ["O", 0.9799, 0.2772, 0.7654], ["N", 0.1178, 0.6347, 0.7631], ["Y", 0.3921, 0.8321, 0.9252], ["O", 0.7412, 0.3524, 0.9012], ["O", 0.4448, 0.8415, 0.8642], ["N", 0.107, 0.4893, 0.7071]]}, "definitions": "The barrier for holes is the channel's valence edge less the insulator's, and that for electrons is the insulator's conduction edge less the channel's. By our own rule, the glass's valence edge passes over one filled level for every 20 anions, which in oxides usually puts it 0.2 to 0.7 eV under the highest, and with nitrogen can put it further. Its conduction edge passes over up to as many empty levels that are spread over fewer than ten atoms.", "run_times": ["r²SCAN and HSE06 on the channel's crystal (8 atoms): 8 s on 16 vCPUs (Intel Xeon).", "melt, quench and vibrations of the glass with PET-MAD, 6 runs (107 atoms): 1,632 to 2,508 s each on 4 vCPUs (AMD EPYC).", "r²SCAN relaxation of the glass in the DFT code, 6 runs (107 atoms): 101 to 307 s each on 16 vCPUs (AMD EPYC, Intel Xeon).", "levels of the glass in the DFT code, once with HSE06 and twice with dielectric-dependent PBE0, 6 runs (107 atoms): 181 to 461 s each on 16 vCPUs (AMD EPYC, Intel Xeon).", "melt and quench of the insulator on the channel with PET-MAD, 10 runs (281 atoms): 1,162 to 1,492 s each on 16 vCPUs (AMD EPYC).", "r²SCAN relaxation of the stack in the DFT code, 10 runs (377 atoms): 168 to 832 s each on 16 vCPUs (AMD EPYC, Intel Xeon)."]}